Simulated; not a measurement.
{"formula": "TiMoGaC", "space_group": "P6_3mc", "property": "relaxed structure and formation energy", "method": {"name": "r²SCAN", "program": "dft", "known_error": "On alloys and other crystals with few anions or none in our tests, it missed measured formation enthalpies by 0.05 eV per atom and volumes by 1.5% on average. Its competing phases and elements may have used any of our builds. Put on one zero, their energies agreed within 0.13 meV per atom in nine of ten, but about one magnetic run in fifty ended in another state."}, "notes": ["A learned potential took the relaxation's first steps, and DFT finished it. No distortion of lower symmetry was looked for, except any that an order of spins or orbitals brings, so the crystal may be unstable against one.", "The hull is built from a list of measured and predicted phases of these elements, in the same method. Most of those were relaxed by a learned potential and then loosely by DFT, which in a few left the potential's cell as it was.", "In our tests the cohesive energies of 22 transition metals missed by 0.4 eV per atom on average, and a compound carries its elements' errors in proportion.", "The states at the Fermi level are averaged over about 0.1 eV.", "The formation energy is relative to ω-Ti (lower in r²SCAN than its usual form), bcc Mo, α-Ga and graphite.", "Our list of phases has no other structure of this formula, so none was compared."], "values": {"formation_energy_eV_per_atom": -0.568, "energy_above_hull_meV_per_atom": 18, "cohesive_energy_eV_per_atom": 5.76, "band_gap_eV": 0.0, "states_at_fermi_level_per_eV_per_atom": 0.41, "unenhanced_sommerfeld_coefficient_mJ_per_K2_per_mol_of_atoms": 0.98, "density_g_per_cm3": 7.06, "volume_Å3_per_atom": 13.26, "magnetic_order": "none", "dimensions_of_bonding": 3, "is_polar": true, "nearest_neighbours_Å": {"Ti–C": 2.09, "Mo–C": 2.12, "Mo–Ga": 2.76}, "neighbours": {"Ti": "3 C at 2.09 Å, 3 Ga at 2.79 Å, 3 Mo at 2.91 Å and 6 Ti at 3.04 Å", "Mo": "3 C at 2.12 Å, 3 Ga at 2.76 Å, 3 Ti at 2.91 Å and 6 Mo at 3.04 Å", "Ga": "3 Mo at 2.76 Å, 3 Ti at 2.79 Å and 6 Ga at 3.04 Å [anticuboctahedron]", "C": "3 Ti at 2.09 Å and 3 Mo at 2.12 Å [CTi₃Mo₃ octahedron]"}, "lowest_mixture_of_other_formulas": [{"formula": "Ti3Mo2Ga2C4", "space_group": "R-3m", "share_of_atoms": 0.393, "formation_energy_eV_per_atom": -0.653, "structure_is_from": "our own calculations"}, {"formula": "Ti4GaC3", "space_group": "P6_3/mmc", "share_of_atoms": 0.286, "formation_energy_eV_per_atom": -0.942, "structure_is_from": "the Materials Project"}, {"formula": "Mo3Ga", "space_group": "Pm-3n", "share_of_atoms": 0.171, "formation_energy_eV_per_atom": -0.187, "structure_is_from": "the Materials Project"}, {"formula": "MoGa2", "space_group": "Cmcm", "share_of_atoms": 0.15, "formation_energy_eV_per_atom": -0.184, "structure_is_from": "Alexandria"}], "energy_above_that_mixture_meV_per_atom": 18}, "structure": {"cell": {"a": 3.044, "c": 13.218}, "sites": [["Ti", "2b", "1/3", "2/3", 0], ["Mo", "2b", "1/3", "2/3", 0.3246], ["Ga", "2b", "1/3", "2/3", 0.6636], ["C", "2a", 0, 0, 0.414]], "relaxed_in": "r²SCAN", "before_relaxation": {"source": "a calculated one from the Open Quantum Materials Database", "space_group": "P6_3mc", "cell": {"a": 3.058, "c": 13.278}, "sites": [["Ti", "2b", "1/3", "2/3", 0], ["Mo", "2b", "1/3", "2/3", 0.3251], ["Ga", "2b", "1/3", "2/3", 0.6632], ["C", "2a", 0, 0, 0.4136]]}}, "notes_on_the_results": {"notes": ["Through its 3 C, Ti shares edges with 3 Mo, and corners with 6 Ti (Ti–C–Ti 93°) and 3 Mo. Through its 3 C, Mo shares edges with 3 Ti, and corners with 3 Ti and 6 Mo (Mo–C–Mo 92°). That count leaves out Ga.", "No lower state came from starting with parallel or opposed spins."]}, "run_times": {"relaxation_and_ground_state": ["The learned potential PET-MAD, first guess at the structure, which DFT may not use (8 atoms): 10 s on 4 vCPUs (AMD EPYC).", "r²SCAN single point, 7 runs (8 atoms): from 7 s (432 k-points, light settings) to 18 s (1,024 k-points) on 4 vCPUs (AMD EPYC), summing to 92 s.", "r²SCAN single point, 3 runs (spin-polarised, light settings): from 15 s (16 atoms, 216 k-points) to 36 s (32 atoms, 108 k-points) on 16 vCPUs (AMD EPYC), summing to 70 s.", "r²SCAN relaxation (8 atoms, 432 k-points, 6 steps): 15 s on 4 vCPUs (AMD EPYC).", "r²SCAN relaxation (8 atoms, 1,024 k-points, 4 steps): 9 s on 16 vCPUs (AMD EPYC).", "r²SCAN single point with band energies (8 atoms, 507 k-points, bands at 174 k-points): 19 s on 4 vCPUs (AMD EPYC).", "Together these used 30 vCPU-minutes."]}}